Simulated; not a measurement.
{"formula": "BaCa2LaAu4", "space_group": "R-3m", "property": "Bader charges", "method": {"name": "r²SCAN, with Bader's analysis of the density", "program": "our DFT code", "known_error": "In our tests on over 100 crystals, our DFT code's and VASP's mean charges of an element differed by 0.01 e in the median, and by about 0.3 e at most, in perchlorates, where our DFT code's match a calculation with all the electrons."}, "notes": ["A Bader charge is not an oxidation state: in a salt it's usually smaller, and in an alloy it also counts how the atoms share the space.", "Our own script averages the atoms' charges, and gives any maximum of the density on a bond between two like atoms of a non-metal or metalloid to those atoms.", "Electrons between the atoms, as in an electride, count as an atom's unless the density has a maximum there.", "The values leave out spin–orbit coupling."], "structure": {"cell": {"a": 5.156, "c": 28.354}, "sites": [["Ba", "3a", 0, 0, 0], ["Ca", "6c", 0, 0, 0.2439], ["La", "3b", 0, 0, 0.5], ["Au", "6c", 0, 0, 0.124], ["Au", "6c", 0, 0, 0.3925]], "relaxed_in": "r²SCAN", "starting_structure": "a calculated one from the Alexandria database"}, "values": {"mean_charges_e": {"Ba": 1.22, "Ca": 1.37, "La": 1.49, "Au": -1.37}, "mean_basin_volumes_Å3": {"Ba": 27.8, "Ca": 14.9, "La": 22.2, "Au": 34.5}}, "ground_state": {"method": "r²SCAN", "program": "our DFT code", "energy_above_hull_meV_per_atom": 51, "magnetic_order": "none"}, "run_times": {"this_property": ["Our DFT code, r²SCAN single point with Bader charges (8 atoms, 400 k-points): 25 s on 4 vCPUs (AMD EPYC)."]}}